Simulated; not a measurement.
{"formula": "ScPtBi", "space_group": "F-43m", "property": "phonon spectrum", "method": {"name": "harmonic phonons by finite displacements in r²SCAN", "program": "The DFT code for the forces and phonopy 4.13 for the interpolation, with our own scripts for the force constants and sums", "known_error": "In our tests on crystals that r²SCAN makes metals without moments, the entropy at 298 K was typically 2% from the measured one and at worst 13% too low (13 crystals), the highest optical frequency at Γ, without any longitudinal shift, typically 4% and at worst 14% (14), and the zone's boundary wasn't tested."}, "notes": ["The force constants are from frozen waves at 6 distinct wavevectors, on a superlattice that is at least 12 Å across.", "The electrons are smeared by 0.15 eV, which weakens any anomaly that comes from the Fermi surface.", "The sums over the modes are given whether or not the crystal survives to each temperature, and leave out anharmonicity, thermal expansion and the electrons' part.", "The k-points can move a metal's low modes far: in our tests a denser mesh raised one by half in one metal, and made a large imaginary one real in another.", "An instability that the Fermi surface causes between the calculated wavevectors could be missed, as could a weak one to a uniform strain.", "The Debye temperature is that of a Debye spectrum with the same mean frequency, and can lie far from the usual one, which rests on the sound waves.", "The dispersion's lines are in the reciprocal axes of the conventional cell, and run from Γ up to the wave that doubles the primitive cell. A point with * is interpolated, which is least sure for the lowest branches, and can make a real mode imaginary.", "The vibrations are calculated without spin–orbit coupling, which can shift them with such heavy atoms."], "caution": "Some of these results are doubtful; see the notes after them.", "structure": {"cell": {"a": 6.487}, "sites": [["Sc", "4a", 0, 0, 0], ["Pt", "4c", 0.25, 0.25, 0.25], ["Bi", "4b", 0.5, 0.5, 0.5]], "relaxed_in": "r²SCAN", "starting_structure": "a calculated one, made by putting other elements into a structure from the Materials Project or the Crystallography Open Database and relaxing it with the learned potential PET-OMat"}, "values": {"has_imaginary_modes": false, "highest_frequency_cm-1": 243, "optical_frequencies_at_gamma_cm-1": [133, 133, 133, 201, 201, 201], "frequencies_at_zone_boundary_cm-1": {"L": [62, 62, 101, 128, 131, 131, 198, 198, 243], "X": [70, 70, 97, 114, 122, 122, 216, 216, 227]}, "dispersion_cm-1": {"(ζ, 0, 0)": {"ζ = 0": [0, 0, 0, 133, 133, 133, 201, 201, 201], "ζ = 1/4*": [27, 27, 49, 132, 132, 133, 203, 205, 205], "ζ = 1/2": [48, 48, 85, 126, 129, 129, 211, 211, 211], "ζ = 3/4*": [64, 64, 100, 114, 125, 125, 215, 215, 222], "ζ = 1": [70, 70, 97, 114, 122, 122, 216, 216, 227]}, "(ζ, ζ, 0)": {"ζ = 0": [0, 0, 0, 133, 133, 133, 201, 201, 201], "ζ = 1/4*": [36, 38, 66, 130, 132, 134, 197, 207, 214], "ζ = 1/2": [61, 67, 93, 116, 131, 136, 194, 214, 230], "ζ = 3/4*": [71, 78, 96, 104, 124, 134, 206, 215, 231], "ζ = 1": [70, 70, 97, 114, 122, 122, 216, 216, 227]}, "(ζ, ζ, ζ)": {"ζ = 0": [0, 0, 0, 133, 133, 133, 201, 201, 201], "ζ = 1/8*": [23, 23, 43, 132, 133, 133, 201, 201, 208], "ζ = 1/4*": [43, 43, 78, 129, 133, 133, 200, 200, 223], "ζ = 3/8*": [57, 57, 96, 128, 131, 131, 198, 198, 237], "ζ = 1/2": [62, 62, 101, 128, 131, 131, 198, 198, 243]}}, "density_of_states": {"bin_width_cm-1": 20, "percent_of_modes": [0, 1, 6, 16, 10, 8, 26, 0, 0, 5, 18, 9, 0]}, "mean_frequency_cm-1": 137, "mean_frequency_by_element_cm-1": {"Sc": 205, "Pt": 101, "Bi": 106}, "debye_temperature_of_the_mean_frequency_K": 263, "widest_gap_cm-1": 55, "branch_groups": [{"branches": 6, "range_cm-1": [0, 139], "kinetic_energy_percent": {"Pt": 48, "Bi": 48}}, {"branches": 3, "range_cm-1": [194, 243], "kinetic_energy_percent": {"Sc": 92}}], "zero_point_energy_meV_per_atom": 25.5, "vibrational_free_energy_meV_per_atom": {"50 K": 25, "100 K": 19, "200 K": -4, "298 K": -39, "600 K": -189, "1000 K": -447}, "vibrational_entropy_J_per_K_mol_atoms": {"50 K": 5.2, "100 K": 14.8, "200 K": 29.2, "298 K": 38.5, "600 K": 55.6, "1000 K": 68.2}, "isochoric_heat_capacity_J_per_K_mol_atoms": {"50 K": 9.6, "100 K": 17.9, "200 K": 22.7, "298 K": 23.9, "600 K": 24.7, "1000 K": 24.8}, "isochoric_specific_heat_at_298_K_J_per_g_K": 0.16, "mean_on_site_force_constant_N_per_m": {"Sc": 114, "Pt": 131, "Bi": 156}, "rms_displacement_along_one_axis_at_298_K_Å": {"Sc": 0.078, "Pt": 0.078, "Bi": 0.073}, "rms_displacement_along_one_axis_at_0_K_Å": {"Sc": 0.044, "Pt": 0.032, "Bi": 0.03}}, "ground_state": {"method": "r²SCAN", "program": "dft", "energy_above_hull_meV_per_atom": 0, "magnetic_order": "none"}, "notes_on_the_results": {"notes": ["The zone's boundary is listed only where a wave doubles the cell. The softest mode there has 57% of its kinetic energy on Pt and 40% on Bi, and moves the atoms mostly across the wavevector. Pt moves furthest.", "It's calculated as a metal, without LO–TO splitting, so if the real crystal has a gap, the top of each band of modes may be too low.", "The remaining notes are on the crystal's structure and ground state.", "The ground state's bands, in r²SCAN, touch or overlap only slightly, and that functional can close a real gap."]}, "run_times": {"this_property": ["r²SCAN single point (3 atoms, 3,456 k-points): 12 s on 4 vCPUs (AMD EPYC).", "r²SCAN single point, 14 runs: from 25 s (3 atoms, 3,456 k-points) to 1.8 min (12 atoms, 864 k-points) on 16 vCPUs (AMD EPYC), summing to 14 min.", "phonopy, phonon spectrum and thermal properties from given force constants (3 atoms): 2 s on 4 vCPUs (AMD EPYC).", "phonopy, phonon density of states from given force constants (3 atoms): 2 s on 4 vCPUs (AMD EPYC).", "phonopy, phonon dispersion from given force constants (3 atoms): 2 s on 4 vCPUs (AMD EPYC).", "Together these used 3.7 vCPU-hours."]}}